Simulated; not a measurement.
{"formula": "Ba8Mg2In", "space_group": "C2/m", "property": "magnetic ground state among collinear orders", "method": {"name": "r²SCAN", "program": "dft", "known_error": "On metals with no moment on V to Ni or in an f shell in our tests, it told rightly whether a magnet has a net moment or is an antiferromagnet in 4 of 7, gave moments to 7 of 18 that have no magnetic order, and made weak magnets' moments several times too large. Its competing phases and elements may have used any of our builds. Put on one zero, their energies agreed within 0.13 meV per atom in nine of ten, but about one magnetic run in fifty ended in another state."}, "notes": ["The moments are spins alone, and a site's is that within a sphere whose radius is about 0.4 of its atom's shortest bond.", "A label such as Ba1 counts that element's sites, in the structure's order.", "The polarisation is averaged over about 0.1 eV."], "caution": "Some of these results are doubtful; see the notes after them.", "values": {"magnetic_order": "ferrimagnetic", "kind_of_order_is_decided_in_this_method": false, "net_moment_μB_per_formula_unit": 2.78, "magnetisation_T": 0.058, "site_moments_μB": {"Ba1": 0.12, "Ba2": 0.1, "Ba3": 0.09, "Ba4": 0.08, "Mg": 0.1, "In": -0.2}, "spin_polarisation_at_fermi_level_percent": 32, "list_of_orders": [{"order": "parallel spins on In with Ba1 and Ba2 opposed", "energy_meV_per_magnetic_atom": 0}, {"order": "spins opposed in all of the Ba1–In pairs at 3.63 Å, none of the In–In pairs at 6.26 Å and half of the Ba1–Ba1 pairs at 7.33 Å", "energy_meV_per_magnetic_atom": 4.5}, {"order": "another order", "energy_meV_per_magnetic_atom": 5.0}]}, "structure": {"cell": {"a": 22.038, "b": 6.257, "c": 8.575, "beta": 108.35}, "sites": [["Ba", "4i", 0.0933, 0, 0.4321], ["Ba", "4i", 0.1574, 0, 0.9538], ["Ba", "4i", 0.2962, 0, 0.703], ["Ba", "4i", 0.4765, 0, 0.2049], ["Mg", "4i", 0.3167, 0, 0.2908], ["In", "2a", 0, 0, 0]], "relaxed_in": "r²SCAN", "starting_structure": "a calculated one from the Alexandria database"}, "ground_state": {"method": "r²SCAN", "program": "dft", "energy_above_hull_meV_per_atom": 25}, "notes_on_the_results": {"notes": ["By their coarse meshes of k-points, the list's energies can be several meV off.", "The magnetic order is undecided, since the lowest states are too close to rank with confidence. One of them has opposed spins and no net moment, and the values are for another. Spins are opposed in all of the Ba2–In pairs at 3.61 Å and in all of the Ba1–In pairs at 3.63 Å. DFT often gives a metal weak moments that the real one lacks, so this one's may not be real.", "This is the lowest state found from eight collinear starts. The list's distances and energies, per magnetic atom, are from rougher runs with fewer k-points, on the structure relaxed from parallel spins. With the two compared states relaxed and with the full k-points, the best other state whose large spins aren't parallel lies 2.3 meV per magnetic atom higher. Most of the moment lies outside the spheres of the atoms that count as magnetic, so these energies aren't couplings between those atoms' spins. The list leaves out further states, from +7.1 up. The atoms that count as magnetic here are half of the Ba and all of the In."]}}